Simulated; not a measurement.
{"formula": "VS", "space_group": "P-6m2", "property": "electric field gradients and quadrupole couplings", "method": {"name": "r²SCAN", "program": "dft", "known_error": "In our tests on 74 crystals, none a known magnet or with a U, 83 quadrupole couplings lay typically 10% from the measured ones, but small ones can be far off, and in four salts with nearly degenerate d orbitals Fe's Mössbauer splittings were mostly 1.6 to 3 times too large."}, "notes": ["The gradients are for atoms at rest. Vzz is the tensor's principal value of largest size. A coupling is the size of eQVzz/h, for the isotope's tabulated quadrupole moment Q (Stone, IAEA, INDC(NDS)-0833, 2021).", "The gradients are those of the magnetic state, whose order, uneven filling of the orbitals or slight distortion can give a site a gradient or an asymmetry that the structure's symmetry forbids. Where it makes a site's atoms differ, the largest is given. An NQR line leaves out the hyperfine field of that order, which would split it.", "The remaining notes are on the crystal's structure and ground state.", "Without a U, r²SCAN can turn an insulating sulfide or selenide with moments into a metal, as r²SCAN did GaV₄S₈ in our tests, though most such metals had no gap in HSE06 either."], "caution": "Some of these results are doubtful; see the notes after them.", "structure": {"cell": {"a": 3.154, "c": 3.081}, "sites": [["V", "1a", 0, 0, 0], ["S", "1d", "1/3", "2/3", 0.5]], "relaxed_in": "r²SCAN", "starting_structure": "a calculated one from the Open Quantum Materials Database"}, "values": {"sites": {"V": {"Vzz_1e21_V_per_m2": 1.34, "asymmetry": 0.24, "Vzz_axis": "along c", "isotope": "51V", "quadrupole_coupling_size_MHz": 1.69, "highest_NQR_line_MHz": 0.359}, "S": {"Vzz_1e21_V_per_m2": 0.33, "asymmetry": 0.8, "isotope": "33S", "quadrupole_coupling_size_MHz": 0.55, "highest_NQR_line_MHz": 0.303}}}, "ground_state": {"method": "r²SCAN", "program": "dft", "energy_above_hull_meV_per_atom": 312, "magnetic_order": "antiferromagnetic"}, "notes_on_the_results": {"notes": ["By Löwdin's projections, V's d orbitals hold 4.09 electrons, and dxy + dx²−y² − (dxz + dyz)/2 − dz² is +0.21, with z along the axis of Vzz. These counts move charge from anions to cations, so they compare only between sites with like neighbours, and to about 0.03 electron. A positive imbalance makes Vzz more positive, but uneven p orbitals, which aren't counted, often outweigh it.", "At S, a coarser mesh of k-points may change the gradient by up to a quarter, or by 0.04 × 10²¹ V/m² where it is small.", "Where the asymmetry is near 1, Vzz's sign and axis say little.", "The remaining notes are on the crystal's structure and ground state.", "The crystal lies 312 meV per atom above another structure of this formula, one from the Materials Project in space group P6_3/mmc.", "Another structure of this formula, one from the Materials Project in space group Cmcm, lies 312 meV per atom below the crystal.", "DFT often gives a metal weak moments that the real one lacks, so this one's may not be real.", "In its magnetic order, a distortion strains the crystal by up to 0.6%, which is averaged out in the structure that is given."]}, "run_times": {"this_property": ["r²SCAN single point with electric field gradients, 2 runs (4 atoms, spin-polarised): 64 s (7,220 k-points) and 2.4 min (18,720 k-points) on 16 vCPUs (AMD EPYC).", "r²SCAN single point (4 atoms, 4,752 k-points, spin-polarised): 59 s on 16 vCPUs (AMD EPYC).", "Together these used 71 vCPU-minutes."]}}